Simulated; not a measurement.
{"material": "amorphous SiO₂/largely crystalline HfO₂ with an oxide layer of Ho", "family": "dipole layers between amorphous silica and largely crystalline hafnia", "design": {"dopant": "Ho", "codopant": null, "share": 50}, "added_cations_1e14_per_cm2": {"Ho": 7.26}, "method": "Learned potentials made this structure. NEP89 quenched the two films, and PET-MAD relaxed them, and then, with every mass set to 25 u, melted the middle of the stack at 5000 K, held it at 3200 K for 4.5 ps, cooled it to 1400 K in 9 ps and then to 100 K, and relaxed it. r²SCAN in our DFT code at 500 eV (PAW, Γ point, dipole correction) then relaxed it for up to 12 steps, towards 0.12 eV/Å. Atoms tagged 0 stayed where the potentials put them, and those tagged 2 moved as one body. The undoped stacks' and crystalline oxides' values were calculated beforehand in our DFT code, with the same PAW files. A threshold shift is the vacuum step of a blank, which is the same stack with a layer of HfO₂, less this stack's. The learned potential is poor for open 4f shells, so it melted Y in place of Ho, and only the DFT relaxation tells the two apart. There Ho is trivalent, with its 4f electrons held in the core, so their levels are left out of the gap.", "check_against_measurements": "This method missed its check: for six elements, differences between mean shifts were 0.32 V off, where 0.25 was allowed and predicting no change gives 0.44. That supports a large change's direction, and not its size. The other quantities are unchecked. No measured shift was compared for Ho.", "limits": "There is no silicon channel, gate metal or fixed charge, and the layer was put at the interface by hand. The potentials have no explicit long-range electrostatics. PET-MAD's energies favour large dipoles more than r²SCAN's do, so it probably exaggerates differences between layers. The slab's free faces can set its gap. The melt's height is fixed by an assumed volume for each oxide, which the added thickness mostly repeats.", "note": "This is one small glass. Its step scatters from glass to glass by 0.6 to 1.2 V, depending on the layer, so only the mean of many is a prediction. A state's shares are as our DFT code divides it among the atoms, and another division would give other shares.", "caution": "Some of these results are doubtful; see the notes after them.", "zero_of_the_shifts": "The blank only adds HfO₂ to HfO₂, which should shift nothing, yet its vacuum step lies 0.26 ± 0.05 V from that of the stack with no layer, for an unknown cause. So the zero of these shifts is unsure by about that much, and those from the blank were mostly more negative than the measured ones.", "threshold_shift_of_all_cells_V": {"mean": -0.288, "standard_error": 0.065, "cells": 128, "mean_from_the_stack_with_no_layer": -0.023}, "r2SCAN": {"vacuum_step_hafnia_less_silica_eV": -1.456, "slab_gap_eV": 3.89, "highest_filled_state_shares": {"O": 0.96, "Si": 0.02, "Hf": 0.01, "Ho": 0.02}, "lowest_empty_state_shares": {"O": 0.44, "Si": 0.0, "Hf": 0.53, "Ho": 0.03}, "threshold_shift_V": 0.06, "largest_force_left_eV_per_angstrom": 0.101, "dopants": {"Ho": {"effective_coordination_number": 4.93, "oxygen_bond_angstrom": 2.236, "share_of_its_oxygens_on_Si": 0.33, "share_of_its_oxygens_on_Hf": 0.63}}, "Si_O_Si_bridges": 43, "oxygens_on_one_Si": 10, "O_O_bonds": 0}, "structure_from_the_learned_potentials": {"cell_angstrom": [10.5, 10.5, 29.0], "elements": "O O Si O Si O O O O O Si Si O O O O O O O Si O O Si O O O O O Si O O O O Si O Si O Si O O Si O O O Si O O O Si O Si Si Si Si Si O O O O O O O O O Si Si Si Si O Si O Si O O O Hf O O O O O O O Hf Hf O O O O O Hf Hf O O O O O O Hf Hf O O Hf O Hf O O Hf Hf O Hf Hf O O Hf O Hf O O Hf O O O O O O Hf O Hf O O Hf O O O Hf O Hf Hf O O Hf Hf O O Ho O O O O Ho Ho Ho Ho O O O O Ho O Ho Ho O O", "tags": "11101100100001111100010011001010101110101001101101000000001100000111111121221212111222211121221111211111122112211222122221212222112211121122211211111111111111111111", "positions_angstrom": [[2.947, 10.082, 12.84], [0.039, 3.958, 9.586], [2.273, 0.457, 9.483], [2.556, 7.418, 8.658], [0.318, 2.648, 10.554], [6.397, 3.39, 12.369], [2.048, 0.667, 7.832], [3.734, 3.728, 5.898], [1.437, 9.607, 9.767], [0.396, 8.59, 7.614], [4.088, 7.032, 8.308], [5.14, 9.681, 6.779], [4.251, 5.845, 7.221], [0.462, 2.894, 12.179], [5.106, 8.914, 12.073], [7.928, 9.603, 15.218], [0.309, 7.309, 9.966], [0.241, 8.169, 12.592], [7.866, 5.01, 7.509], [4.957, 4.532, 6.582], [5.914, 10.472, 7.981], [8.31, 10.473, 9.022], [1.022, 4.642, 8.472], [4.654, 8.32, 7.518], [6.95, 1.53, 10.64], [6.716, 8.831, 10.191], [7.579, 8.41, 7.81], [7.849, 2.363, 8.248], [3.707, 2.276, 15.235], [9.134, 9.117, 5.737], [4.053, 0.698, 15.362], [1.551, 3.405, 7.56], [6.867, 4.58, 9.794], [1.189, 8.236, 8.962], [7.732, 1.327, 13.285], [0.473, 6.948, 11.577], [2.108, 6.484, 11.64], [7.139, 3.821, 8.328], [2.745, 4.042, 12.204], [9.204, 5.132, 5.366], [1.607, 3.464, 13.192], [6.347, 9.361, 5.704], [3.873, 10.435, 6.106], [2.323, 4.948, 9.497], [6.553, 8.264, 11.694], [7.524, 7.031, 5.623], [4.476, 5.11, 11.076], [1.624, 1.807, 10.115], [2.306, 0.413, 6.248], [3.689, 0.184, 10.298], [7.704, 5.474, 5.96], [7.001, 9.549, 8.804], [0.225, 5.644, 5.754], [2.143, 3.384, 6.018], [7.676, 8.526, 6.184], [5.615, 3.677, 7.799], [6.231, 4.824, 5.554], [2.024, 1.841, 5.514], [5.199, 6.757, 9.403], [9.5, 1.783, 10.386], [0.423, 7.21, 5.298], [0.58, 5.734, 7.347], [1.295, 9.807, 5.582], [1.266, 4.502, 5.189], [0.193, 8.676, 6.022], [2.828, 5.188, 11.022], [5.852, 5.683, 10.385], [8.157, 1.447, 9.595], [6.437, 6.565, 11.633], [6.614, 1.794, 12.234], [5.172, 1.009, 12.408], [4.193, 10.304, 11.874], [9.025, 6.945, 21.976], [1.488, 2.86, 18.866], [7.276, 9.698, 23.75], [5.528, 8.409, 23.37], [9.061, 2.699, 19.005], [2.03, 4.425, 21.787], [3.721, 5.747, 20.202], [3.78, 2.015, 23.809], [0.103, 10.021, 14.616], [0.099, 4.889, 17.826], [3.777, 0.377, 20.17], [9.032, 3.166, 23.374], [0.277, 0.581, 22.276], [5.534, 4.417, 21.79], [0.281, 2.015, 23.803], [0.152, 1.616, 16.571], [0.289, 5.52, 20.177], [6.416, 3.325, 18.511], [9.026, 8.41, 23.369], [9.147, 9.192, 19.656], [3.773, 9.699, 23.744], [7.277, 7.257, 23.797], [2.006, 8.281, 16.708], [5.332, 0.659, 18.139], [3.847, 3.354, 19.469], [7.073, 0.456, 20.141], [7.277, 5.826, 22.27], [0.155, 1.381, 18.503], [3.726, 8.473, 19.147], [7.254, 1.589, 16.465], [7.332, 1.562, 18.463], [4.894, 3.342, 14.959], [2.036, 9.446, 19.725], [3.775, 7.259, 23.796], [3.778, 4.454, 23.742], [2.057, 4.77, 19.418], [9.327, 8.602, 14.026], [0.273, 9.7, 23.741], [3.776, 5.828, 22.27], [3.797, 7.482, 17.335], [2.483, 5.892, 17.778], [7.282, 2.013, 23.811], [3.778, 0.581, 22.282], [0.279, 4.456, 23.738], [5.511, 9.628, 19.612], [5.531, 9.668, 21.792], [2.028, 6.948, 21.972], [5.532, 3.163, 23.377], [2.03, 1.695, 21.988], [0.262, 0.2, 20.196], [5.527, 6.942, 21.98], [1.995, 0.316, 18.242], [2.025, 9.671, 21.786], [9.03, 4.42, 21.787], [2.03, 3.167, 23.372], [5.531, 1.692, 21.995], [3.5, 1.694, 18.473], [5.898, 8.587, 17.749], [9.028, 1.696, 21.99], [7.279, 0.578, 22.283], [7.289, 5.624, 20.053], [0.499, 8.267, 19.365], [5.338, 5.988, 18.011], [2.026, 8.411, 23.366], [8.901, 7.887, 18.072], [5.37, 4.679, 19.618], [0.277, 5.83, 22.265], [7.282, 4.454, 23.745], [9.022, 9.671, 21.79], [9.132, 4.668, 19.294], [7.122, 7.04, 18.387], [0.278, 7.26, 23.792], [9.761, 6.978, 15.138], [5.921, 9.958, 15.921], [8.951, 0.148, 18.296], [3.062, 2.672, 16.699], [7.204, 8.371, 19.948], [2.386, 2.413, 14.206], [7.104, 3.926, 16.21], [8.979, 1.106, 15.06], [0.836, 3.592, 16.256], [5.359, 4.799, 13.345], [8.089, 5.36, 17.661], [0.951, 4.5, 14.235], [4.337, 8.382, 15.606], [7.778, 8.48, 12.68], [0.279, 7.082, 17.22], [9.129, 3.504, 15.369], [9.211, 5.182, 13.89], [2.379, 9.64, 14.816], [10.01, 5.734, 11.983], [7.045, 5.274, 14.535]]}, "structure_after_r2SCAN": {"cell_angstrom": [10.5, 10.5, 29.0], "elements": "O O Si O Si O O O O O Si Si O O O O O O O Si O O Si O O O O O Si O O O O Si O Si O Si O O Si O O O Si O O O Si O Si Si Si Si Si O O O O O O O O O Si Si Si Si O Si O Si O O O Hf O O O O O O O Hf Hf O O O O O Hf Hf O O O O O O Hf Hf O O Hf O Hf O O Hf Hf O Hf Hf O O Hf O Hf O O Hf O O O O O O Hf O Hf O O Hf O O O Hf O Hf Hf O O Hf Hf O O Ho O O O O Ho Ho Ho Ho O O O O Ho O Ho Ho O O", "tags": "11101100100001111100010011001010101110101001101101000000001100000111111121221212111222211121221111211111122112211222122221212222112211121122211211111111111111111111", "positions_angstrom": [[2.758, 10.116, 12.722], [-0.056, 3.957, 9.482], [2.21, 0.482, 9.47], [2.556, 7.418, 8.658], [0.191, 2.677, 10.481], [6.042, 3.365, 12.29], [2.048, 0.667, 7.832], [3.734, 3.728, 5.898], [1.432, 9.607, 9.766], [0.396, 8.59, 7.614], [4.088, 7.032, 8.308], [5.14, 9.681, 6.779], [4.251, 5.845, 7.221], [0.319, 3.078, 12.051], [4.871, 8.815, 11.959], [7.492, 9.723, 15.064], [0.242, 7.377, 9.964], [0.106, 8.288, 12.638], [7.866, 5.01, 7.509], [4.957, 4.532, 6.582], [5.914, 10.472, 7.981], [8.292, 10.464, 9.095], [1.022, 4.642, 8.472], [4.654, 8.32, 7.518], [6.758, 1.561, 10.533], [6.577, 8.833, 10.146], [7.579, 8.41, 7.81], [7.849, 2.363, 8.248], [3.275, 2.383, 15.138], [9.134, 9.117, 5.737], [3.579, 0.802, 15.272], [1.551, 3.405, 7.56], [6.836, 4.548, 9.81], [1.189, 8.236, 8.962], [7.645, 1.445, 13.083], [0.338, 7.079, 11.59], [1.99, 6.635, 11.641], [7.139, 3.821, 8.328], [2.594, 4.274, 12.323], [9.204, 5.132, 5.366], [1.331, 3.653, 13.15], [6.347, 9.361, 5.704], [3.873, 10.435, 6.106], [2.226, 4.98, 9.549], [6.35, 8.23, 11.612], [7.524, 7.031, 5.623], [4.339, 5.16, 11.028], [1.492, 1.802, 10.092], [2.306, 0.413, 6.248], [3.64, 0.252, 10.257], [7.704, 5.474, 5.96], [7.001, 9.549, 8.804], [0.225, 5.644, 5.754], [2.143, 3.384, 6.018], [7.676, 8.526, 6.184], [5.615, 3.677, 7.799], [6.231, 4.824, 5.554], [2.024, 1.841, 5.514], [5.215, 6.722, 9.369], [9.352, 1.836, 10.442], [0.423, 7.21, 5.298], [0.58, 5.734, 7.347], [1.295, 9.807, 5.582], [1.266, 4.502, 5.189], [0.193, 8.676, 6.022], [2.698, 5.323, 11.052], [5.788, 5.631, 10.375], [8.059, 1.454, 9.603], [6.342, 6.537, 11.611], [6.425, 1.808, 12.124], [5.102, 0.869, 12.42], [4.048, 10.267, 11.811], [8.372, 7.122, 21.747], [0.872, 3.071, 18.61], [6.622, 9.875, 23.521], [4.875, 8.586, 23.141], [8.432, 2.885, 18.771], [1.376, 4.602, 21.557], [3.084, 5.936, 19.972], [3.126, 2.192, 23.58], [-0.298, 10.209, 14.544], [-0.537, 5.084, 17.643], [3.153, 0.543, 19.961], [8.378, 3.343, 23.145], [-0.376, 0.758, 22.047], [4.88, 4.594, 21.56], [-0.372, 2.192, 23.574], [-0.338, 1.816, 16.404], [-0.353, 5.715, 19.964], [5.778, 3.482, 18.292], [8.373, 8.587, 23.14], [8.51, 9.382, 19.427], [3.119, 9.876, 23.515], [6.623, 7.434, 23.568], [1.448, 8.48, 16.572], [4.738, 0.823, 17.945], [3.205, 3.526, 19.316], [6.48, 0.612, 19.92], [6.624, 6.003, 22.041], [-0.456, 1.573, 18.31], [3.128, 8.651, 18.942], [6.71, 1.719, 16.245], [6.704, 1.724, 18.239], [4.494, 3.416, 14.865], [1.423, 9.624, 19.49], [3.121, 7.436, 23.567], [3.124, 4.631, 23.513], [1.425, 4.951, 19.234], [9.005, 8.752, 13.948], [-0.38, 9.877, 23.512], [3.122, 6.005, 22.041], [3.201, 7.641, 17.134], [1.848, 6.036, 17.548], [6.628, 2.19, 23.582], [3.124, 0.758, 22.053], [-0.374, 4.633, 23.508], [4.895, 9.79, 19.394], [4.878, 9.845, 21.562], [1.375, 7.124, 21.743], [4.878, 3.34, 23.148], [1.377, 1.872, 21.759], [-0.374, 0.371, 19.978], [4.874, 7.118, 21.751], [1.394, 0.52, 18.055], [1.371, 9.848, 21.557], [8.376, 4.597, 21.558], [1.377, 3.344, 23.143], [4.877, 1.869, 21.766], [2.914, 1.866, 18.302], [5.312, 8.772, 17.524], [8.375, 1.873, 21.761], [6.626, 0.755, 22.054], [6.644, 5.799, 19.837], [-0.122, 8.462, 19.146], [4.71, 6.171, 17.805], [1.373, 8.588, 23.136], [8.296, 8.038, 17.878], [4.734, 4.847, 19.386], [-0.377, 6.007, 22.035], [6.628, 4.631, 23.516], [8.368, 9.848, 21.561], [8.494, 4.844, 19.088], [6.511, 7.208, 18.169], [-0.376, 7.437, 23.563], [9.328, 7.097, 15.028], [5.43, 10.058, 15.7], [8.348, 0.328, 18.053], [2.578, 2.857, 16.544], [6.572, 8.533, 19.736], [2.02, 2.495, 14.069], [6.674, 4.044, 16.019], [8.541, 1.215, 14.99], [0.343, 3.796, 16.172], [4.98, 4.779, 13.239], [7.454, 5.517, 17.459], [0.593, 4.644, 14.174], [3.788, 8.501, 15.404], [7.566, 8.519, 12.582], [-0.268, 7.252, 17.097], [8.689, 3.677, 15.222], [8.812, 5.343, 13.771], [1.934, 9.74, 14.61], [9.853, 5.877, 11.962], [6.631, 5.391, 14.379]]}, "notes_on_the_results": {"known_limit": "Where our DFT code holds a lanthanide's 4f shell in the core, it uses pslibrary's PAW files with an added f projector. That projector was set by agreement with VASP, so a repeat in VASP isn't wholly independent. "}, "run_times": ["melt and quench of 2 cells with the learned potential PET-MAD, 64 runs (164 atoms): 2,412 to 5,199 s each on 4 vCPUs (AMD EPYC, Intel Xeon).", "r²SCAN relaxation in our DFT code, 128 runs (164 atoms): 117 to 1,041 s each on 16 vCPUs (AMD EPYC, Intel Xeon).", "HSE06 single point in our DFT code, 4 runs (164 atoms): 493 to 879 s each on 16 vCPUs (AMD EPYC, Intel Xeon)."]}